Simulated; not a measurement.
{"formula": "Fe3Rh2Pd3", "space_group": "Pmmm", "property": "magnetic moments under pressure", "method": {"name": "r²SCAN, from cells of slightly less and more volume with the shape and atoms relaxed, at 0 K", "program": "dft", "known_error": "In our tests of r²SCAN on three strongly magnetic metals, the net moment's fall with pressure was within 12% of the measured one in two of them, but three times too small in YFe₂, and in 29 crystals whose d ln m/d ln V was 1 or more, another meta-GGA found no magnetic order in half, and typically differed by a factor of two in the rest."}, "notes": ["The remaining notes are on the crystal's structure and ground state.", "r²SCAN puts the magnetic metals Cr, Fe and Co too low in energy beside many of their compounds, so one that has been made can seem unstable, most of all where that element is among its competing phases.", "r²SCAN can give a metal moments that are too large, or that the real one lacks, and can choose the wrong order."], "caution": "The crystal's structure or ground state is in some doubt; see the notes after the results.", "values": {"log_moment_slope_with_log_volume": 0.31, "hydrostatic_bulk_modulus_GPa": 190}, "structure": {"cell": {"a": 3.975, "b": 4, "c": 7.022}, "sites": [["Fe", "1a", 0, 0, 0], ["Fe", "1c", 0, 0, 0.5], ["Fe", "1f", 0.5, 0.5, 0], ["Rh", "2s", 0.5, 0, 0.2294], ["Pd", "1h", 0.5, 0.5, 0.5], ["Pd", "2r", 0, 0.5, 0.2395]], "relaxed_in": "r²SCAN", "starting_structure": "a calculated one from the Alexandria database"}, "ground_state": {"method": "r²SCAN", "program": "dft", "energy_above_hull_meV_per_atom": 79, "magnetic_order": "ferromagnetic"}, "notes_on_the_results": {"notes": ["With 2% less and more volume (steps of 0.02 in ln V), and the shape and atoms relaxed, in the same magnetic order, the pressure changes by +3.99 and −3.62 GPa, which is a bulk modulus of 190 GPa. Each 1% of volume changes a by 0.42%, b by 0.40% and c by 0.18%.", "The integral of the spin density's size, which is 1.76 μB per atom, changes by −0.66% when squeezed and by +0.59% when stretched, so d ln m/d ln V is 0.31. The net moment changes by −0.071 and +0.061 μB per formula unit.", "The remaining notes are on the crystal's structure and ground state.", "The ground state leaves out spin–orbit coupling, which is strong on Rh, and can change or remove the moments, and with them the order and any gap."]}, "run_times": {"this_property": ["r²SCAN relaxation in a fixed cell, 8 runs (8 atoms, 792 k-points, spin-polarised): from 31 s to 53 s (both of those: 2 steps) on 16 vCPUs (Intel Xeon), summing to 6.2 min."]}}